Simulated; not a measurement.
{"formula": "Na3Mg2TcO6", "space_group": "C2/m", "property": "magnetic ground state among collinear orders", "method": {"name": "r²SCAN", "program": "dft", "known_error": "On insulators without a U in our tests, it told rightly whether a magnet has a net moment or is an antiferromagnet in 124 of 135, missed measured ordered moments by 0.4 μB on average, and gave an order to 9 of 22 that really have none. Its competing phases and elements may have used any of our builds. Put on one zero, their energies agreed within 0.13 meV per atom in nine of ten, but about one magnetic run in fifty ended in another state."}, "notes": ["The moments are spins alone, and a site's is that within a sphere whose radius is about 0.4 of its atom's shortest bond. That holds only a third to three quarters of a 4d or 5d ion's spin.", "A label such as O2 counts that element's sites, in the structure's order."], "caution": "Some of these results are doubtful; see the notes after them.", "values": {"magnetic_order": "ferromagnetic", "kind_of_order_is_decided_in_this_method": true, "net_moment_μB_per_formula_unit": 2.0, "magnetisation_T": 0.18, "site_moments_μB": {"Tc": 1.15, "O2": [0.07, 0.03]}, "list_of_orders_from_another_structure_or_filling": [{"order": "parallel spins", "energy_meV_per_magnetic_atom": 0}, {"order": "spins opposed in all of the Tc–Tc pairs at 5.26 Å, half at 5.28 Å and none at 5.60 Å", "energy_meV_per_magnetic_atom": 6.5}, {"order": "spins opposed in all of the Tc–Tc pairs at 5.26 Å, half at 5.28 Å and half at 5.60 Å", "energy_meV_per_magnetic_atom": 8.7}, {"order": "spins opposed in all of the Tc–Tc pairs at 5.26 Å, half at 5.28 Å and all at 5.60 Å", "energy_meV_per_magnetic_atom": 10.9}]}, "structure": {"cell": {"a": 5.257, "b": 9.167, "c": 5.605, "beta": 108.27}, "sites": [["Na", "2a", 0, 0, 0], ["Na", "4g", 0, 0.3292, 0], ["Mg", "4h", 0, 0.1681, 0.5], ["Tc", "2d", 0, 0.5, 0.5], ["O", "4i", 0.2543, 0, 0.7003], ["O", "8j", 0.2265, 0.3411, 0.7042]], "relaxed_in": "r²SCAN", "starting_structure": "a calculated one from the Alexandria database"}, "ground_state": {"method": "r²SCAN", "program": "dft", "energy_above_hull_meV_per_atom": 1}, "notes_on_the_results": {"notes": ["By their coarse meshes of k-points, the list's energies can be several meV off.", "The runs in the list of orders had another structure, spin state or filling of the orbitals than the ground state, so their energies don't measure the coupling of its spins.", "This is the lowest state found from eight collinear starts. The list's distances and energies, per Tc, are from rougher runs with fewer k-points, on the structure to which parallel spins first relaxed. With the two compared states relaxed and with the full k-points, the best other state lies 3.2 meV per Tc higher. The list leaves out further states, from +12.6 up.", "Parallel spins gain 39 meV per Tc by a distortion that changes the crystal's symmetry, to which an opposed order led, and the comparison allows for that.", "A distortion to a lower symmetry strains the crystal by up to 0.6% and shifts atoms by up to 0.03 Å, which is averaged out in the structure that is given. Before that averaging, Tc has 6 O (2 at 1.96, 2 at 1.97 and 2 at 2.03 Å).", "Without a U, the gap in r²SCAN of a compound with moments on an open d shell can be several times too narrow."]}}